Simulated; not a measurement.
{"formula": "Sc5NiIr4", "space_group": "P4/mmm", "property": "plasma frequency and Fermi velocity", "method": {"name": "r²SCAN", "program": "The DFT code and BoltzTraP2 26.3.1", "known_error": "In our tests on 28 metals, its plasma frequencies missed the measured ones by 13% in the median and were mostly too high, most of all in the magnets Fe and FeSn, at 1.7 and 2.6 times the measured."}, "notes": ["BoltzTraP2 interpolated the bands from 1155 irreducible k-points. The sums over the Fermi surface are at 300 K, without spin–orbit coupling. The plasma frequency is Drude's, unscreened. All electrons are taken to have one mean free path λ, which isn't calculated. Correlations that make electrons heavier are left out.", "These are the figures of the magnetic order that is given, and can change much with that order."], "caution": "The crystal's structure or ground state is in some doubt; see the notes after the results.", "structure": {"cell": {"a": 3.17, "c": 16.325}, "sites": [["Sc", "1a", 0, 0, 0], ["Sc", "2g", 0, 0, 0.2014], ["Sc", "2g", 0, 0, 0.4027], ["Ni", "1d", 0.5, 0.5, 0.5], ["Ir", "2h", 0.5, 0.5, 0.1008], ["Ir", "2h", 0.5, 0.5, 0.3032]], "relaxed_in": "r²SCAN", "starting_structure": "a calculated one from the Alexandria database"}, "values": {"plasma_frequency_eV": 3.76, "rms_fermi_velocity_1e5_m_per_s": 5.41, "resistivity_times_mean_free_path_1e-16_ohm_m2": 20.7, "lowest_plasma_frequency_eV": 3.61, "highest_plasma_frequency_eV": 4.06, "resistivity_times_mean_free_path_along_best_axis_1e-16_ohm_m2": 19.7, "resistivity_times_mean_free_path_along_worst_axis_1e-16_ohm_m2": 21.2}, "ground_state": {"method": "r²SCAN", "program": "dft", "energy_above_hull_meV_per_atom": 13, "magnetic_order": "antiferromagnetic"}, "notes_on_the_results": {"notes": ["The plasma frequency is 3.61 eV in the ab plane and 4.06 along c, with a root mean square of 3.76. On their own k-mesh, these sums have 0.30 states per eV and atom at the Fermi level.", "The resistivity times λ is 21.2 × 10⁻¹⁶ Ω m² in the ab plane and 19.7 along c, with a harmonic mean of 20.7.", "The remaining notes are on the crystal's structure and ground state.", "DFT often gives a metal weak moments that the real one lacks, so this one's may not be real."]}, "run_times": {"this_property": ["r²SCAN single point with band energies, 17 runs (20 atoms, 256 k-points, spin-polarised): from 33 s (bands at 42 k-points) to 1.7 min (bands at 160 k-points) on 16 vCPUs (AMD EPYC), summing to 21 min.", "BoltzTraP2, band interpolation and Boltzmann transport, 5 runs (20 atoms): from 7 s (38 bands, 42 irreducible k-points) to 24 s (38 bands, 480 irreducible k-points) on 4 vCPUs (Intel Xeon), summing to 79 s.", "Together these used 5.8 vCPU-hours."]}}